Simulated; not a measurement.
{"formula": "TmFeO3", "space_group": "Pnma", "property": "relaxed structure and ground state", "method": {"name": "r²SCAN+D3", "program": "our DFT code", "in_general": "The crystal is relaxed with density functional theory in our DFT code, a plane-wave PAW code, using r²SCAN+D3, with spin. That is r²SCAN, a meta-GGA functional, with the D3(BJ) correction for dispersion forces. DFT starts from a learned potential's guess (PET-MAD or PET-OMat) where that lies near the starting structure, and from the starting structure too where the guess goes far. A few collinear magnetic orders are tried wherever a moment survives, and the relaxation keeps the starting symmetry unless such an order lowers it. All this is at 0 K, for perfectly ordered crystals, without zero-point energy, spin–orbit coupling or a Hubbard U. D3 adds an attraction between pairs of atoms, whose strength goes by their elements and their numbers of neighbours. It is used with Becke–Johnson damping and without its three-body term. D4 has one, but its pair terms differ too, since they depend on charges and have other fitted numbers. In the binding between layers, chains or molecules, that difference outweighed the triples in about half of 38 crystals that we compared. For some elements the pairs' strength can change abruptly with the number of neighbours, which put steps of up to 75 meV per atom in the energies of their measured crystals as we scaled the cells. Such steps turned up with Cr, Mn, Fe, Co, Ni, Ge, Mo, Tc, Ru, Pd, In, Sn, W, Re, Tl and Pb, though seldom with some of them.", "caveats": ["Holding 4f in the core leaves false steps in formation energy. Beyond La's own error against measurement, our sesquioxides in plain r²SCAN are bound too weakly by 0.4 eV for each Pr, 0.25 for Nd and 0.1 for Sm, and too strongly by up to 0.1 for Tb to Er and 0.2 for Tm.", "The steps are smaller in alloys. The energy above competing phases mostly cancels these steps. A frozen 4f shell overstates the lanthanides' contraction. In our r²SCAN tests against measured cells, insulators' volumes were typically 2% too large with Pr or Nd and 1 to 2% too small with Dy to Tm, against 0.5% too large with Y, La or Lu.", "Our PAW files hold the 4f electrons of Tm in the core, as those of a trivalent ion, so its 4f moments and levels are left out unless a method treats that shell by name."]}, "notes": ["Tm is calculated as trivalent, with its 4f electrons held in the core, so their moment and levels are left out. Its PAW file is pslibrary's, regenerated by Quantum ESPRESSO 7.5's atomic code with an added f projector that was set by agreement with VASP.", "Holding 4f in the core leaves false steps in formation energy. Beyond La's own error against measurement, our sesquioxides in plain r²SCAN are bound too weakly by 0.4 eV for each Pr, 0.25 for Nd and 0.1 for Sm, and too strongly by up to 0.1 for Tb to Er and 0.2 for Tm. Gd's and Lu's, with 4f in the valence, are 0.15 and 0.2 too weak on that scale. The steps are smaller in alloys. The energy above competing phases mostly cancels these steps. A frozen 4f shell overstates the lanthanides' contraction. In our r²SCAN tests against measured cells, insulators' volumes were typically 2% too large with Pr or Nd and 1 to 2% too small with Dy to Tm, against 0.5% too large with Y, La or Lu.", "The dispersion term of r²SCAN+D3 can change abruptly with an atom's number of neighbours. As we scaled measured crystals' cells, this put steps of up to 43 meV per atom in the energies of some with Fe. We didn't check this crystal or its elements' references for such a step. One could make its cell and energy wrong."], "structure": {"cell": {"a": 5.55, "b": 7.518, "c": 5.175}, "sites": [["Tm", "4c", 0.0744, 0.25, 0.4778], ["Fe", "4a", 0, 0, 0], ["O", "4c", 0.4549, 0.25, 0.6216], ["O", "8d", 0.1928, 0.5616, 0.6892]], "relaxed_in": "r²SCAN+D3", "starting_structure": "a measured one from the Crystallography Open Database", "before_relaxation": {"space_group": "Pnma", "cell": {"a": 5.576, "b": 7.584, "c": 5.251}, "sites": [["Tm", "4c", 0.0691, 0.25, 0.481], ["Fe", "4a", 0, 0, 0], ["O", "4c", 0.4559, 0.25, 0.6148], ["O", "8d", 0.1943, 0.5587, 0.6907]]}}, "values": {"volume_Å3_per_atom": 10.8, "density_g_per_cm3": 8.39, "formation_energy_eV_per_atom": -2.901, "band_gap_eV": 1.62, "least_direct_gap_eV": 1.62, "magnetic_order_without_4f_moments": "antiferromagnetic", "net_spin_moment_without_4f_moments_μB_per_formula_unit": 0.0, "largest_atomic_spin_moment_without_4f_moments_μB": 3.79}, "measured": ["Measured at an unlisted temperature: a = 5.576 Å, b = 7.584 Å and c = 5.251 Å (Marezio et al., Acta Crystallographica B 26, 2008, 1970; COD 2107088). The relaxed volume is 2.8% smaller. In the measured cell, the relaxed fractional coordinates put every atom within 0.04 Å of its measured place."], "notes_on_the_results": {"notes": ["Relaxed TmFeO₃: space group Pnma, 20 atoms in the primitive cell, 10.80 Å³ per atom, 8.39 g/cm³", "Neighbours: Tm has 8 O at 2.18 to 2.67 Å [1 more O at 3.17 Å]. Fe has 6 O (2 at 1.99, 2 at 2.00 and 2 at 2.02 Å) [FeO₆ octahedron]. O1 has 2 Fe at 2.00 Å and 2 Tm at 2.18 and 2.24 Å. O2 has 2 Fe at 1.99 and 2.02 Å (143° apart) and 3 Tm (1 at 2.23, 1 at 2.43 and 1 at 2.67 Å). The shortest Tm–Fe distance is 3.02 Å, Tm–Tm 3.64 Å and Fe–Fe 3.76 Å.", "Formation energy: −2.901 eV per atom, from hcp Tm (space group P6_3/mmc, with weak ferromagnetic 5d moments in r²SCAN+D3), ferromagnetic bcc Fe (space group Im-3m) and O₂ molecules.", "Magnetism: antiferromagnetic, with no net moment. Spins are opposed in all of the Fe–Fe pairs at 3.76 Å and in all at 3.79 Å. The spins form alternating (110) layers, 2.2 Å apart. The pairs that O bridges at over 140° are Fe–O–Fe at 3.76 Å (140°) and 3.79 Å (143°), all opposed. The moments within atomic spheres, whose radii are about 0.4 of each atom's shortest bond and so grow with it, are Fe ±3.79 μB. Tm's 4f moment is left out, since its 4f electrons are held in the core.", "This is the lowest state found from 18 collinear starts. On the structure relaxed from parallel spins, rougher runs with fewer k-points give the states these energies in meV per Fe, by the share of Fe–Fe pairs that are opposed: this order (all at 3.78 Å, all at 3.81 Å and none at 5.20 Å), −274; half at 3.78 Å, all at 3.81 Å and none at 5.20 Å, −239; none at 3.78 Å, all at 3.81 Å and none at 5.20 Å, −202; all at 3.78 Å, half at 3.81 Å and none at 5.20 Å, −194; parallel, 0. With each relaxed and with the full k-points, this state lies 284 meV per Fe below parallel spins. The list leaves out further states, from −191 up.", "Band gap (r²SCAN+D3): 1.62 eV, direct, at the zone-boundary point k = (0, 0.5, 0.5). Here k is in the reciprocal axes of the conventional cell."]}, "run_times": {"this_calculation": ["Our DFT code, r²SCAN+D3 single point, 5 runs (20 atoms): from 11 s (72 k-points, light settings) to 23 s (64 k-points, spin-polarised, light settings) on 4 vCPUs, summing to 93 s.", "Our DFT code, r²SCAN+D3 single point, 19 runs (spin-polarised): from 6 s (20 atoms, 72 k-points, light settings) to 56 s (40 atoms, 36 k-points, light settings) on 16 vCPUs, summing to 5.9 min.", "Our DFT code, r²SCAN+D3 relaxation, 2 runs (20 atoms, spin-polarised): 12 s (90 k-points, 9 steps) and 13 s (54 k-points, 6 steps) on 16 vCPUs (AMD EPYC).", "Our DFT code, r²SCAN+D3 single point with band energies, 2 runs (20 atoms, 200 k-points, spin-polarised): 14 s (bands at 10 k-points) and 19 s (bands at 101 k-points) on 16 vCPUs (AMD EPYC).", "s-dftd3, D3 dispersion energies at several volumes (20 atoms): 1 s on 4 vCPUs (Intel Xeon).", "Together these used 1.9 vCPU-hours."]}}